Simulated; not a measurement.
{"material": "WB₂ on α-Ga₂O₃(0001)", "family": "contacts to zinc oxide and gallium oxide", "design": {"semiconductor": "alpha-Ga2O3", "face": "(0001)", "contact": "WB2"}, "name": "WB₂ on α-Ga₂O₃(0001)", "semiconductor": "alpha-Ga2O3", "semiconductor_face": "(0001)", "contact": "WB2", "contact_structure": "relaxed from COD 1510852", "contact_space_group": "P6_3/mmc", "spin": "none, so any magnetic order is left out", "terminating_element": null, "segregated_element": null, "method": "Periodic cells of alternating semiconductor and contact, each with two interfaces and its own orientation of the contact, which takes the strain. The learned potential PET-MAD chose each cell's endings and arrangement. Our DFT code then relaxed all but the semiconductor's middle in r²SCAN (PAW, 480 eV). A barrier joins r²SCAN's Fermi level to the bulk's HSE06 band edges through the electrostatic potential in that middle, with spin–orbit coupling in the valence edge. It and the interface energy are means of the cell's two interfaces. The interface energy is against the bulk semiconductor and the strained contact, whose strain energy is the learned potential's, at the chemical potentials given, which are in the middle of any range that is left free, and against the pure element for any added atoms. That with no reservoir has each cell at the potentials that favour it least, of those that the two crystals allow. A relaxation has settled once its forces are under 0.12 eV/Å and the next step promises under 0.03 eV, or once they are under 0.35 eV/Å and two steps have gained under 0.03 eV.", "check_against_measurements": {"summary": "This method failed its comparison with measurements on such contacts. Against published electron barriers of 28 contacts on ZnO and β-Ga₂O₃, it was 0.57 eV off (root mean square), and 0.28 eV too low on average. The difference between two contacts was 0.75 eV off, which is worse than the 0.25 eV of predicting none, as it makes barriers vary with the metal far more than measured ones do. Compounds and interface energies are unchecked. That comparison came before the search was made to favour stoichiometric faces, and a rerun of most of its cases was still worse than predicting none. The calculated gaps of ZnO and β-Ga₂O₃ are only 2.50 and 4.19 eV, against a measured 3.35 (as quoted in Allen's thesis, University of Canterbury, 2008) and 4.88 (as quoted by Mock et al., Physical Review B 96, 245205, 2017), so hole barriers are probably too low. So these values are this method's, and aren't known to be a real contact's.", "properties": {}}, "notes": ["with one cell, the barrier is that of the arrangement found, and another search could give a different one", "every interface is clean and at 0 K; the search lets the outer 3 to 4 Å of each crystal mix, which for a reactive metal can take up most or all of the contact, as that may be only 11 Å thick", "the search is short and can miss the lowest arrangement, and the barriers have no image lowering or band bending", "the k-mesh is shifted to leave out the zone's centre, so states at a band's very edge aren't sampled; a negative barrier means that the Fermi level lies in the band, and its size is rough", "VASP supplied the band edges' small steps from the k-mesh to the true extrema, and the spin–orbit shift", "in choosing the cells, any more or less O than a stoichiometric face has was priced at whichever end of the semiconductor's range of chemical potentials favours it least"], "caution": "Some of these results are doubtful; see the notes after them.", "electron_barrier_eV": 0.36, "hole_barrier_eV": 4.26, "hse06_band_gap_eV": 4.62, "interface_energy_J_per_m2": 0.71, "interface_energy_with_no_reservoir_J_per_m2": 1.9, "values_are": "means over the cells", "cells_without_a_result": 0, "barrier_standard_error_eV": 0.47, "barrier_standard_error_is": "from the difference between a cell's two interfaces", "chemical_potentials_against_the_elements_eV": {"Ga": -2.59, "O": -1.72, "W": -0.5, "B": -0.25}, "cells": [{"contact_face": "(0001)", "contact_strains_percent": [-4.4, -4.4], "area_angstrom2": 43.0, "formula": "B61Ga38O60W28", "electron_barrier_eV": 0.36, "hole_barrier_eV": 4.26, "interface_energy_J_per_m2": 0.71, "rough_electron_barriers_at_the_semiconductors_upper_and_lower_faces_from_the_field_in_its_middle_eV": [-0.11, 0.84], "k_mesh": [6, 4, 1], "largest_force_eV_per_angstrom": 0.097, "relaxation_settled": true, "thickest_mixed_layer_angstrom": 0.1, "contact_atoms": 89, "contact_atoms_over_3.6_angstrom_from_the_semiconductors": 60, "structure_from_the_learned_potential": {"lattice_angstrom": [[4.984, 0.0, 0.0], [0.0, 8.633, 0.0], [-2.479, -4.295, 40.583]], "species": ["B", "B", "B", "B", "B", "B", "B", "B", "B", "B", "B", "B", "W", "W", "O", "O", "O", "O", "B", "O", "O", "Ga", "Ga", "Ga", "Ga", "O", "O", "O", "O", "O", "O", "Ga", "Ga", "Ga", "Ga", "O", "O", "O", "O", "O", "O", "Ga", "Ga", "Ga", "Ga", "O", "O", "O", "O", "O", "O", "Ga", "Ga", "Ga", "Ga", "O", "O", "O", "O", "O", "O", "Ga", "Ga", "Ga", "Ga", "O", "O", "O", "O", "O", "O", "Ga", "Ga", "Ga", "Ga", "O", "O", "O", "O", "O", "O", "Ga", "Ga", "Ga", "Ga", "O", "O", "O", "O", "O", "O", "Ga", "Ga", "Ga", "Ga", "O", "O", "O", "O", "O", "O", "Ga", "Ga", "Ga", "Ga", "O", "O", "O", "O", "O", "O", "Ga", "Ga", "W", "W", "B", "B", "B", "B", "B", "B", "B", "B", "B", "B", "B", "B", "W", "W", "W", "W", "W", "W", "B", "B", "B", "B", "B", "B", "B", "B", "B", "B", "B", "B", "W", "W", "W", "W", "W", "W", "B", "B", "B", "B", "B", "B", "B", "B", "B", "B", "B", "B", "W", "W", "W", "W", "W", "W", "B", "B", "B", "B", "B", "B", "B", "B", "B", "B", "B", "B", "W", "W", "W", "W", "W", "W"], "cartesian_positions_angstrom": [[3.335, 2.878, -14.187], [3.284, 8.627, -14.188], [0.799, 7.229, -14.178], [0.858, 4.348, -14.164], [0.818, 1.421, -14.178], [1.652, 0.004, -14.176], [4.147, 7.228, -14.166], [1.692, 2.848, -14.149], [4.18, 4.39, -14.144], [3.313, 5.809, -14.144], [4.124, 1.402, -14.13], [1.641, 5.823, -14.076], [4.971, 2.898, -12.656], [2.533, 4.355, -12.552], [0.726, 1.265, -11.262], [3.454, 2.837, -11.238], [3.224, 5.72, -11.23], [0.784, 4.202, -11.231], [0.036, 8.628, -11.181], [0.783, 7.464, -11.114], [3.639, 8.597, -11.11], [4.944, 5.791, -10.391], [2.544, 1.389, -10.351], [2.508, 7.154, -9.972], [4.977, 2.924, -9.641], [1.488, 5.769, -9.067], [1.756, 2.742, -9.039], [1.793, 0.11, -9.022], [4.185, 7.048, -8.97], [4.202, 4.46, -8.965], [4.048, 1.457, -8.935], [2.458, 4.35, -8.15], [0.031, 8.602, -8.12], [4.956, 5.767, -7.546], [2.516, 1.428, -7.511], [0.966, 4.313, -6.785], [0.764, 7.318, -6.758], [0.77, 1.312, -6.756], [3.252, 3.014, -6.754], [3.224, 5.627, -6.746], [3.486, 8.622, -6.731], [0.002, 2.879, -5.894], [2.49, 7.192, -5.892], [4.98, -0.001, -5.286], [2.498, 4.316, -5.302], [1.737, 8.506, -4.503], [4.225, 1.571, -4.501], [1.516, 2.876, -4.509], [4.236, 4.191, -4.506], [1.729, 5.882, -4.507], [4.006, 7.187, -4.499], [2.492, 1.439, -3.657], [0.0, 5.755, -3.657], [0.0, 2.878, -3.064], [2.492, 7.194, -3.064], [0.757, 4.445, -2.24], [3.249, 2.75, -2.24], [0.979, 1.439, -2.24], [3.249, 0.128, -2.24], [0.757, 7.066, -2.24], [3.471, 5.755, -2.24], [2.492, 4.316, -1.417], [0.0, 0.0, -1.417], [2.492, 1.439, -0.823], [0.0, 5.755, -0.823], [4.228, 1.311, 0.0], [1.736, 3.006, 0.0], [4.005, 4.316, 0.0], [1.736, 5.627, 0.0], [4.228, 7.322, 0.0], [1.513, 8.633, 0.0], [0.0, 2.878, 0.823], [2.492, 7.194, 0.823], [2.492, 4.316, 1.417], [4.984, 8.633, 1.417], [3.249, 5.884, 2.24], [0.757, 4.188, 2.24], [3.471, 2.878, 2.24], [0.757, 1.567, 2.24], [3.249, 8.505, 2.24], [0.979, 7.194, 2.24], [0.0, 5.755, 3.064], [2.492, 1.439, 3.064], [0.0, 2.878, 3.657], [2.492, 7.194, 3.657], [1.728, 2.747, 4.525], [4.235, 4.44, 4.526], [1.516, 5.763, 4.525], [4.221, 7.063, 4.525], [1.743, 0.124, 4.526], [4.008, 1.447, 4.525], [2.493, 4.317, 5.292], [4.985, 8.633, 5.292], [0.001, 5.757, 5.894], [2.493, 1.44, 5.895], [0.752, 7.318, 6.775], [0.766, 1.311, 6.778], [3.244, 3.001, 6.775], [3.258, 5.628, 6.778], [3.473, 0.008, 6.778], [0.981, 4.325, 6.778], [2.492, 7.196, 7.537], [4.985, 2.879, 7.537], [0.003, 0.003, 8.138], [2.495, 4.319, 8.137], [1.723, 8.508, 9.017], [4.216, 4.191, 9.016], [4.248, 1.554, 9.044], [1.756, 5.87, 9.044], [4.031, 7.211, 9.039], [1.539, 2.894, 9.039], [0.011, 5.749, 9.857], [2.503, 1.432, 9.857], [2.508, 7.222, 10.588], [0.016, 2.905, 10.588], [0.8, 7.227, 12.058], [3.292, 2.91, 12.058], [0.865, 1.433, 12.062], [3.357, 5.75, 12.062], [0.867, 4.387, 12.063], [3.36, 0.07, 12.063], [1.672, 0.026, 12.076], [4.164, 4.342, 12.076], [4.162, 7.231, 12.078], [1.67, 2.914, 12.078], [1.681, 5.79, 12.081], [4.173, 1.474, 12.081], [4.997, 2.913, 13.72], [2.505, 7.23, 13.72], [2.505, 1.472, 13.732], [4.997, 5.789, 13.732], [4.998, 0.034, 13.744], [2.506, 4.35, 13.743], [0.841, 1.474, 15.34], [3.333, 0.031, 15.34], [0.84, 4.348, 15.34], [3.333, 5.791, 15.34], [3.336, 2.91, 15.34], [0.844, 7.227, 15.34], [2.504, 1.471, 15.981], [4.997, 0.032, 15.982], [2.504, 4.349, 15.982], [4.997, 2.91, 15.986], [2.505, 7.227, 15.986], [4.997, 5.788, 15.981], [0.842, 1.474, 17.56], [3.334, 0.034, 17.56], [0.841, 4.35, 17.56], [3.335, 2.912, 17.56], [0.843, 7.228, 17.561], [3.334, 5.79, 17.56], [2.504, 1.474, 19.246], [4.997, 0.036, 19.246], [2.504, 4.352, 19.245], [4.996, 2.913, 19.247], [2.505, 7.23, 19.246], [4.996, 5.791, 19.245], [1.673, 2.912, 19.247], [4.166, 1.474, 19.247], [1.673, 5.791, 19.246], [4.165, 4.351, 19.246], [1.675, 0.035, 19.248], [4.166, 7.23, 19.247], [0.84, 1.474, 20.931], [3.334, 0.036, 20.932], [0.837, 4.353, 20.927], [3.33, 2.913, 20.929], [0.842, 7.232, 20.93], [3.331, 5.794, 20.928], [2.501, 1.469, 22.512], [4.997, 0.034, 22.512], [2.496, 4.353, 22.505], [4.989, 2.91, 22.508], [2.504, 7.232, 22.504], [4.992, 5.796, 22.506], [0.839, 1.471, 23.151], [3.337, 0.033, 23.155], [0.83, 4.349, 23.137], [3.325, 2.911, 23.138], [0.846, 7.231, 23.153], [3.327, 5.795, 23.147], [2.503, 1.476, 24.762], [4.997, 0.047, 24.766], [2.485, 4.347, 24.745], [4.977, 2.911, 24.755], [2.506, 7.225, 24.759], [4.992, 5.789, 24.747]]}, "structure_relaxed_in_r2scan": {"lattice_angstrom": [[4.984, 0.0, 0.0], [0.0, 8.633, 0.0], [-2.461, -4.323, 40.514]], "species": ["B", "B", "B", "B", "B", "B", "B", "B", "B", "B", "B", "B", "W", "W", "O", "O", "O", "O", "B", "O", "O", "Ga", "Ga", "Ga", "Ga", "O", "O", "O", "O", "O", "O", "Ga", "Ga", "Ga", "Ga", "O", "O", "O", "O", "O", "O", "Ga", "Ga", "Ga", "Ga", "O", "O", "O", "O", "O", "O", "Ga", "Ga", "Ga", "Ga", "O", "O", "O", "O", "O", "O", "Ga", "Ga", "Ga", "Ga", "O", "O", "O", "O", "O", "O", "Ga", "Ga", "Ga", "Ga", "O", "O", "O", "O", "O", "O", "Ga", "Ga", "Ga", "Ga", "O", "O", "O", "O", "O", "O", "Ga", "Ga", "Ga", "Ga", "O", "O", "O", "O", "O", "O", "Ga", "Ga", "Ga", "Ga", "O", "O", "O", "O", "O", "O", "Ga", "Ga", "W", "W", "B", "B", "B", "B", "B", "B", "B", "B", "B", "B", "B", "B", "W", "W", "W", "W", "W", "W", "B", "B", "B", "B", "B", "B", "B", "B", "B", "B", "B", "B", "W", "W", "W", "W", "W", "W", "B", "B", "B", "B", "B", "B", "B", "B", "B", "B", "B", "B", "W", "W", "W", "W", "W", "W", "B", "B", "B", "B", "B", "B", "B", "B", "B", "B", "B", "B", "W", "W", "W", "W", "W", "W"], "cartesian_positions_angstrom": [[3.306, 2.892, -14.137], [3.269, 8.648, -14.155], [0.782, 7.258, -14.144], [0.83, 4.388, -14.131], [0.786, 1.44, -14.16], [1.635, 0.028, -14.137], [4.129, 7.248, -14.136], [1.668, 2.858, -14.122], [4.156, 4.426, -14.11], [3.283, 5.836, -14.113], [4.104, 1.406, -14.065], [1.623, 5.866, -14.012], [4.959, 2.932, -12.68], [2.488, 4.359, -12.578], [0.739, 1.263, -11.197], [3.487, 2.833, -11.182], [3.236, 5.737, -11.171], [0.777, 4.189, -11.172], [0.051, 8.628, -11.146], [0.795, 7.459, -11.055], [3.653, 8.591, -11.048], [4.948, 5.783, -10.39], [2.548, 1.392, -10.351], [2.525, 7.147, -9.99], [4.967, 2.921, -9.689], [1.488, 5.776, -9.019], [1.743, 2.732, -9.0], [1.808, 0.107, -8.972], [4.185, 7.047, -8.916], [4.212, 4.444, -8.913], [4.055, 1.467, -8.884], [2.456, 4.343, -8.173], [0.039, 8.602, -8.127], [4.96, 5.764, -7.556], [2.52, 1.424, -7.526], [0.974, 4.316, -6.745], [0.761, 7.318, -6.72], [0.781, 1.303, -6.713], [3.243, 3.005, -6.711], [3.232, 5.62, -6.711], [3.487, 8.629, -6.69], [0.002, 2.876, -5.904], [2.494, 7.19, -5.901], [4.983, -0.001, -5.297], [2.496, 4.314, -5.318], [1.734, 8.502, -4.471], [4.232, 1.568, -4.471], [1.513, 2.88, -4.479], [4.232, 4.188, -4.479], [1.734, 5.88, -4.478], [4.007, 7.192, -4.47], [2.492, 1.439, -3.657], [0.0, 5.755, -3.657], [0.0, 2.878, -3.064], [2.492, 7.194, -3.064], [0.757, 4.445, -2.24], [3.249, 2.75, -2.24], [0.979, 1.439, -2.24], [3.249, 0.128, -2.24], [0.757, 7.066, -2.24], [3.471, 5.755, -2.24], [2.492, 4.316, -1.417], [0.0, 0.0, -1.417], [2.492, 1.439, -0.823], [0.0, 5.755, -0.823], [4.228, 1.311, 0.0], [1.736, 3.006, 0.0], [4.005, 4.316, 0.0], [1.736, 5.627, 0.0], [4.228, 7.322, 0.0], [1.513, 8.633, 0.0], [0.0, 2.878, 0.823], [2.492, 7.194, 0.823], [2.492, 4.316, 1.417], [4.984, 8.633, 1.417], [3.249, 5.884, 2.24], [0.757, 4.188, 2.24], [3.471, 2.878, 2.24], [0.757, 1.567, 2.24], [3.249, 8.505, 2.24], [0.979, 7.194, 2.24], [0.0, 5.755, 3.064], [2.492, 1.439, 3.064], [0.0, 2.878, 3.657], [2.492, 7.194, 3.657], [1.736, 2.751, 4.489], [4.23, 4.446, 4.489], [1.514, 5.757, 4.489], [4.228, 7.067, 4.488], [1.737, 0.13, 4.488], [4.006, 1.441, 4.488], [2.494, 4.318, 5.311], [4.986, 8.635, 5.309], [0.002, 5.758, 5.905], [2.494, 1.443, 5.906], [0.759, 7.326, 6.733], [0.758, 1.316, 6.735], [3.252, 3.01, 6.737], [3.252, 5.632, 6.736], [3.474, 0.004, 6.735], [0.982, 4.322, 6.737], [2.494, 7.198, 7.56], [4.988, 2.884, 7.562], [0.003, 0.007, 8.145], [2.498, 4.325, 8.152], [1.737, 8.516, 8.972], [4.232, 4.199, 8.983], [4.233, 1.571, 8.983], [1.744, 5.89, 8.986], [4.017, 7.204, 8.983], [1.524, 2.885, 8.983], [0.01, 5.762, 9.883], [2.498, 1.444, 9.878], [2.502, 7.228, 10.604], [0.007, 2.886, 10.608], [0.796, 7.224, 12.017], [3.287, 2.902, 12.011], [0.861, 1.428, 12.023], [3.356, 5.744, 12.005], [0.863, 4.382, 11.995], [3.353, 0.062, 12.025], [1.666, 0.025, 12.022], [4.16, 4.34, 12.016], [4.163, 7.228, 12.023], [1.67, 2.908, 12.021], [1.672, 5.78, 12.01], [4.167, 1.461, 12.03], [4.996, 2.906, 13.687], [2.497, 7.219, 13.688], [2.5, 1.464, 13.698], [4.996, 5.783, 13.698], [4.991, 0.026, 13.709], [2.502, 4.343, 13.703], [0.833, 1.472, 15.308], [3.328, 0.017, 15.31], [0.836, 4.337, 15.301], [3.328, 5.788, 15.303], [3.34, 2.906, 15.301], [0.846, 7.22, 15.306], [2.503, 1.466, 15.916], [4.996, 0.027, 15.912], [2.501, 4.343, 15.911], [4.993, 2.908, 15.897], [2.502, 7.218, 15.898], [4.994, 5.782, 15.911], [0.843, 1.456, 17.527], [3.329, 0.035, 17.535], [0.842, 4.358, 17.523], [3.322, 2.904, 17.519], [0.83, 7.222, 17.526], [3.331, 5.77, 17.527], [2.501, 1.47, 19.209], [4.994, 0.029, 19.21], [2.501, 4.345, 19.221], [4.993, 2.909, 19.208], [2.502, 7.224, 19.202], [4.993, 5.784, 19.206], [1.669, 2.906, 19.2], [4.16, 1.469, 19.208], [1.668, 5.782, 19.205], [4.161, 4.348, 19.213], [1.669, 0.032, 19.207], [4.162, 7.222, 19.2], [0.842, 1.472, 20.895], [3.326, 0.028, 20.902], [0.834, 4.351, 20.897], [3.331, 2.901, 20.893], [0.838, 7.228, 20.896], [3.33, 5.792, 20.886], [2.501, 1.464, 22.506], [4.995, 0.036, 22.506], [2.498, 4.346, 22.513], [4.991, 2.91, 22.513], [2.502, 7.226, 22.499], [4.992, 5.795, 22.502], [0.837, 1.47, 23.119], [3.341, 0.024, 23.123], [0.833, 4.344, 23.102], [3.328, 2.912, 23.103], [0.85, 7.235, 23.123], [3.326, 5.789, 23.114], [2.502, 1.456, 24.74], [5.006, 0.048, 24.707], [2.478, 4.335, 24.716], [4.972, 2.916, 24.726], [2.51, 7.217, 24.698], [4.994, 5.8, 24.721]]}}], "notes_on_the_results": {"notes": ["at electron barriers under 0.27 eV the Fermi level is inside r²SCAN's own conduction band, whose electrons may hold the barrier up", "the search could add or remove atoms at the chemical potentials given, as if from a reservoir, and the interface energy includes what that gained; had the two crystals been their only source, with pure elements left over, the same cells would give 1.90 J/m², or less if those elements reacted in turn"]}, "run_times": ["structure search with the learned potential PET-MAD (187 atoms): 1,579 s on 16 vCPUs (AMD EPYC).", "r²SCAN relaxation in our DFT code (187 atoms): 351 s on 16 vCPUs (AMD EPYC).", "r²SCAN single point in our DFT code (187 atoms): 1,473 s on 16 vCPUs (Intel Xeon)."]}